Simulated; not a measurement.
{"formula": "CsH2PO4", "space_group": "P2_1/m", "property": "sound speeds, the Debye temperature, and rough estimates of the thermal conductivity", "method": {"name": "Christoffel's equation for sound, starting from the crystal as relaxed in MS2", "program": "VASP 6.6.1", "run_in": "MS2", "by_quantity": ["Debye temperature, longitudinal speed of sound, transverse speed of sound: MS2, from the elastic constants"], "in_general": "The elastic constants, from strained cells in the ground state's own method, give the speeds and the Debye temperature. Cahill's model gives the conductivity of a glass, and Slack's formula a rough one for the crystal, with no scattering calculated and the anharmonicity guessed from Poisson's ratio. In our test on 51 measured crystals, with r²SCAN's elastic constants, Slack's was typically off by a factor of 2.6, either way. The ground state's own program gives the stresses. Our own scripts fit the elastic constants to them, and apply the published formulas.", "caveats": ["In the real crystal, the H of each of the shortest hydrogen bonds lies in one of two places at random. Here it lies midway between them."]}, "caution": "Some of these results are doubtful; see the notes after them.", "structure": {"cell": {"a": 4.973, "b": 6.309, "c": 7.973, "beta": 109.04}, "sites": [["Cs", "2e", 0.4661, 0.25, 0.7342], ["H", "2a", 0, 0, 0], ["H", "2e", 0.6896, 0.25, 0.3473], ["P", "2e", 0.0337, 0.25, 0.2312], ["O", "2e", 0.3504, 0.25, 0.3187], ["O", "2e", 0.9005, 0.25, 0.3871], ["O", "4f", 0.0822, 0.5488, 0.8793]], "relaxed_in": "MS2", "starting_structure": "a calculated one from the Materials Project"}, "values": {"longitudinal_sound_speed_of_a_polycrystal_in_km/s": 3.33, "shear_sound_speed_of_a_polycrystal_in_km/s": 1.77, "Debye_mean_of_the_sound_speeds_in_km/s": 1.88, "highest_sound_speed_in_any_direction_in_km/s": 4.96, "lowest_sound_speed_in_any_direction_in_km/s": 1.26, "acoustic_impedance_of_a_polycrystal_in_MRayl": 10.8, "Debye_temperature_from_the_elastic_constants_in_K": 228, "least_lattice_thermal_conductivity_at_300_K_by_Cahill's_model_in_W/(m_K)": 0.61, "lattice_thermal_conductivity_at_300_K_by_Slack's_formula_in_W/(m_K)": 0.4}, "notes_on_the_results": {"notes": ["Sound, from the elastic constants by VASP's MS2: in a polycrystal 3.33 km/s lengthwise and 1.77 in shear, from a bulk modulus of 22.4 GPa, a shear modulus of 10.1 GPa and a density of 3.23 g/cm³. Its acoustic impedance is 10.8 MRayl.", "The three waves' speeds in km/s are 4.94, 1.39 and 1.36 along a; 3.16, 1.93 and 1.26 along b; 3.00, 1.92 and 1.86 along c. Over all directions they range from 1.26 to 4.96.", "Debye temperature: 228 K, from a mean speed of 1.88 km/s, which is over the single crystal's directions and weights the slowest waves most.", "Cahill's model gives 0.61 W/(m K) at 300 K for the conductivity that its lattice would have as a glass, which is roughly the least that it could have.", "Slack's formula gives 0.42 W/(m K) at 300 K, for 16 atoms in the primitive cell and a Grüneisen parameter of 1.80, which is only guessed from Poisson's ratio, 0.30. No scattering of phonons was calculated. That is under the value for a glass, so one of the two estimates has failed here."]}, "run_times": {"this_calculation": ["The learned potential PET-OMat, finite-difference Hessian to precondition DFT's relaxation, 9 runs (16 atoms): 11 to 14 s each on 4 vCPUs (AMD EPYC), summing to 1.9 min.", "VASP, MS2 relaxation in a fixed cell for the elastic constants, 9 runs (16 atoms, 72 k-points): from 2.0 min (2 steps) to 12 min (12 steps) on 16 vCPUs, summing to 55 min.", "Together these used 15 vCPU-hours."]}}